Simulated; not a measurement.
{"formula": "Sr3Mn2RhO9", "space_group": "P-3m1", "property": "magnetic ordering temperature, exchange couplings and magnons", "method": {"name": "r²SCAN linear response, with a classical Monte Carlo", "program": "The DFT code and UppASD 6.0.2"}, "notes": ["These values belong to the calculated collinear order, which may well not be the real one, and another order would have others.", "The spins are turned slightly, with all the electrons free to relax, and the energy is mapped on E = −Σ J e·e over pairs of unit vectors, so a positive J favours parallel spins.", "The response leaves out the U with which the crystal was relaxed.", "The model leaves out anisotropy, which can hold a collinear order against a small gain.", "The Curie–Weiss temperature is much rougher than an ordering temperature, and can have the wrong sign where couplings compete.", "A coupling's neighbours are the number of such pairs that an atom of its first site has, on average.", "An element's sites are numbered as they come in the structure.", "The remaining notes are on the crystal's structure and ground state.", "r²SCAN+U can choose the wrong magnetic order, or give one to a crystal that really has none."], "caution": "Some of these results are doubtful; see the notes after them.", "values": {"curie_temperature_K": null, "mean_field_temperature_K": null, "curie_weiss_temperature_K": 120, "model_keeps_the_order": false, "magnon_bandwidth_meV": null, "mean_spins_with_what_they_induce_μB": {"Mn": 3.92}, "chief_couplings": [{"pair": "Mn–Mn", "distance_Å": 3.82, "neighbours": 3, "J_meV": -8.3}, {"pair": "Mn–Mn", "distance_Å": 5.45, "neighbours": 6, "J_meV": 3.0}, {"pair": "Mn–Mn", "distance_Å": 5.51, "neighbours": 3, "J_meV": 5.3}, {"pair": "Mn–Mn", "distance_Å": 6.69, "neighbours": 2, "J_meV": -0.4}, {"pair": "Mn–Mn", "distance_Å": 7.75, "neighbours": 3, "J_meV": 3.9}, {"pair": "Mn–Mn", "distance_Å": 9.48, "neighbours": 6, "J_meV": 0.43}, {"pair": "Mn–Mn", "distance_Å": 11.57, "neighbours": 6, "J_meV": 0.6}, {"pair": "Mn–Mn", "distance_Å": 11.57, "neighbours": 6, "J_meV": -0.1}]}, "structure": {"cell": {"a": 5.45, "c": 6.689}, "sites": [["Sr", "1a", 0, 0, 0], ["Sr", "2d", "1/3", "2/3", 0.3311], ["Mn", "2d", "1/3", "2/3", 0.8385], ["Rh", "1b", 0, 0, 0.5], ["O", "3e", 0.5, 0, 0], ["O", "6i", 0.1699, 0.8301, 0.6702]], "relaxed_in": "r²SCAN+U (U = 1.7 eV on Mn)", "starting_structure": "a calculated one from the Alexandria database"}, "ground_state": {"method": "r²SCAN+U", "program": "dft", "energy_above_hull_meV_per_atom": 56, "magnetic_order": "ferromagnetic"}, "notes_on_the_results": {"notes": ["An oxide or a halide without a gap is often a false metal, whose couplings can be far from the real crystal's.", "In this calculation it is a metal. The moments on Rh (0.90 μB), O1 (0.11 μB) and O2 (0.16 μB) count as induced, and not as spins. Induced moments are by Hirshfeld's partitioning.", "All of one atom's couplings add up to: Mn +31.1 meV. The model fades them out between 12 and 24 Å, and each sum is of the faded ones, though the chief couplings are given whole.", "Cooled in UppASD, the model ends in another collinear order, 28 meV per spin below this order. That gain is 64.3% of the cooled state's energy. In that state the Mn–Mn pairs at 3.82 Å that are parallel in this order have a mean cosine of −1.00, and the Mn–Mn pairs at 11.57 Å that are parallel in this order have a mean cosine of −1.00.", "In a classical Monte Carlo (UppASD) the cooled state orders at 297 K, against 337 K in mean field. Since that state isn't the collinear order that was calculated, neither of its temperatures is given as a value. Couplings from small turns may not hold so far from the calculated order, so they suggest only that turning some spins would lower it.", "The response is on a k-mesh of 486 points, with a smearing of 0.1 eV.", "A metal's distant couplings converge slowly. In our test on 142 metals of up to 16 atoms, by the force theorem, a k-mesh 1.5 times as fine, with the couplings faded out by 36 Å, changed the mean-field temperature by a median 1%. It changed those stiffnesses and magnon speeds that we would give as values by a median 3%, and one in ten by over 14%, and it reversed the order's stability against small turns in 9 of the metals.", "The remaining notes are on the crystal's structure and ground state.", "The crystal comes out as a metal with its U, which suits insulators: a U favours moments, and an order of charges or orbitals that would open a gap can be missed.", "The ground state leaves out spin–orbit coupling, which is strong on Rh, and can change or remove the moments, and with them the order and any gap."]}, "run_times": {"this_property": ["r²SCAN single point (15 atoms, 100 k-points, spin-polarised, light settings): 17 s on 4 vCPUs (AMD EPYC).", "r²SCAN single point with exchange couplings (15 atoms, 486 k-points, spin-polarised): 13 min on 8 vCPUs (Intel Xeon).", "UppASD, classical Heisenberg Monte Carlo temperature scan with the model's ground state (2 spins and 681 couplings per cell, supercells of some thousands of spins): 4.9 min on 2 vCPUs (Intel Xeon).", "Together these used 1.9 vCPU-hours."]}}